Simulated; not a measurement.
{"formula": "Ta0.75Zr2.25AlC2", "space_group": "P6_3/mmc", "property": "random alloy", "of": {"alloy": "(Ta1-xZrx)3AlC2", "x": 0.75}, "method": {"name": "r²SCAN on a special quasirandom cell of 48 atoms, at 0 K and without the entropy of mixing", "program": "The DFT code, and icet 4.0 for the arrangement", "known_error": "We have no test on such alloys, and in our tests on eight alloys of two metals, the mixing energy missed the measured or fitted one by 17 meV per atom on average, and by 48 in Cu–Au."}, "notes": ["Neither end member was found to have moments, and the cell was calculated without spin.", "The distances are means over each shared site's 3 or 6 nearest atoms.", "Ta is spread evenly over 2 kinds of site, though real atoms may prefer one.", "The formation energy is relative to ω-Zr (lower in r²SCAN than its usual form), bcc Ta, fcc Al and graphite."], "structure": {"cell": {"a": 3.287, "c": 19.495}, "sites": [[{"Ta": 0.25, "Zr": 0.75}, "2a", 0, 0, 0], [{"Ta": 0.25, "Zr": 0.75}, "4f", "1/3", "2/3", 0.1313], ["Al", "2b", 0, 0, 0.25], ["C", "4f", "1/3", "2/3", 0.5708]], "relaxed_in": "r²SCAN", "starting_structure": "one between the relaxed Ta3AlC2 and Zr3AlC2, both begun in the structure of Ta3AlC2, which is a measured one from the Crystallography Open Database"}, "values": {"mixing_energy_meV_per_atom": -6.0, "interaction_parameter_eV_per_shared_site": -0.064, "formation_energy_eV_per_atom": -0.81, "density_g_per_cm3": 7.14, "volume_Å3_per_atom": 15.2, "volume_above_vegards_law_percent": -0.5, "mean_nearest_neighbour_distances_Å": {"Ta–C": 2.23, "Zr–C": 2.31}}, "ground_state": {"method": "r²SCAN", "program": "dft", "energy_above_hull_meV_per_atom": 31}, "notes_on_the_results": {"notes": ["Among measured and predicted phases the hull is of Zr6C5 (C2/m), ZrAl2 (P6_3/mmc), Zr5TaC6 (C2/m) and Ta2C (P-3m1), and lies 37 meV per atom below the end members in this structure, from which the mixing energy is taken.", "The mixing energy takes the end members on the cell's own k-points, and would be −5.7 meV per atom with them on their usual meshes. In our tests on small cells of metals, the k-points left errors of up to 4 meV per atom in the mixing energy.", "The structure is the supercell's average, in Ta3AlC2's symmetry, and the atoms lie up to 0.20 Å from its sites. A learned potential took the relaxation's first steps, and DFT finished it."]}, "run_times": {"this_property": ["r²SCAN single point, 12 runs (12 atoms): from 5 s (288 k-points, light settings) to 38 s (512 k-points) on 4 vCPUs, summing to 3.4 min.", "r²SCAN single point (48 atoms, 128 k-points): 2.4 min on 16 vCPUs (AMD EPYC).", "r²SCAN relaxation, 2 runs (12 atoms): 14 s (288 k-points, 6 steps) and 41 s (768 k-points, 5 steps) on 4 vCPUs (Intel Xeon).", "r²SCAN relaxation, 2 runs: 9 s (12 atoms, 242 k-points, 4 steps) and 1.9 min (48 atoms, 60 k-points, 5 steps) on 16 vCPUs (AMD EPYC).", "r²SCAN single point with band energies, 4 runs (12 atoms, 338 k-points): from 12 s (bands at 29 k-points) to 60 s (bands at 153 k-points) on 4 vCPUs, summing to 2.0 min.", "r²SCAN single point with band energies (12 atoms, 288 k-points, bands at 138 k-points): 11 s on 16 vCPUs (AMD EPYC).", "r²SCAN single point with density of states (12 atoms, 200 k-points, 1,600-point k-mesh for the density of states): 25 s on 4 vCPUs (Intel Xeon Platinum 8488C).", "r²SCAN+SOC single point with density of states (12 atoms, 200 k-points, 1,600-point k-mesh for the density of states): 2.8 min on 4 vCPUs (Intel Xeon 6975P-C).", "r²SCAN+SOC single point with band energies (12 atoms, 200 k-points, bands at 10 k-points): 20 s on 4 vCPUs (Intel Xeon 6975P-C).", "The learned potential PET-MAD, first guess at the structure, which DFT may not use (12 atoms): 9 s on 4 vCPUs (AMD EPYC).", "The learned potential PET-MAD, relaxations of the shaken end members, with the choice of their supercell (48 atoms): 35 s on 4 vCPUs (AMD EPYC).", "icet and the learned potential PET-MAD, search for a special quasirandom structure, and its relaxation to start DFT from (48 atoms): 38 s on 4 vCPUs (AMD EPYC).", "Together these used 2.0 vCPU-hours.", "Of these, the runs added for a random alloy's supercell (methods run: r²SCAN, a learned potential) used 1.8 vCPU-hours.", "A calculation may also rest on runs that weren't added for it.", "Its runs, timed or not, include those on its pure end members."]}}